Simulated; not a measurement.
{"formula": "Cu2ZnSnSeS3", "space_group": "P1", "property": "large polarons", "method": {"name": "r²SCAN, by Fröhlich's model and Feynman's solution of it, from the band masses, the Born charges and the vibrations at Γ", "program": "dft", "known_error": "In our tests on six simple semiconductors and halides, the electrons' coupling lay within 20% of the value that follows from measurements in five (listed by Devreese, arXiv:cond-mat/0004497) and was half of it in CuCl (whose measured phonon we took from memory), and holes, edges of d or f bands and compounds of Pb, Bi or Po weren't tested."}, "notes": ["Spin–orbit coupling is left out. Where an edge is made of the levels of Sn or Se, other than s levels, it can change that carrier's mass severalfold, and the other values change with the mass.", "Masses are in electron masses, at the polar phonons' energy from each band edge, and α is the Fröhlich coupling. The model leaves out short-range forces, which can trap a carrier whatever its α.", "The remaining notes are on the crystal's structure and ground state.", "r²SCAN puts Cu's and Ag's filled d levels too high, so such a compound's gap is typically 0.6 to 1.1 eV too narrow, and can close."], "caution": "Some of these results are doubtful; see the notes after them.", "values": {"electron_frohlich_coupling": 0.129, "electron_polaron_binding_meV": 4.3, "electron_polaron_mass_m_e": 0.11, "hole_frohlich_coupling": 0.317, "hole_polaron_binding_meV": 11, "hole_polaron_mass_m_e": 0.59, "mean_longitudinal_polar_phonon_meV": 34}, "structure": {"cell": {"a": 5.484, "b": 5.479, "c": 6.722, "alpha": 114.16, "beta": 114.22, "gamma": 89.84}, "sites": [["Cu", "1a", 0, 0, 0], ["Cu", "1a", 0.2061, 0.736, 0.4715], ["Zn", "1a", 0.4732, 0.5179, 0.9916], ["Sn", "1a", 0.7311, 0.2601, 0.4845], ["Se", "1a", 0.5979, 0.1151, 0.7468], ["S", "1a", 0.1143, 0.6496, 0.7428], ["S", "1a", 0.3364, 0.3847, 0.2277], ["S", "1a", 0.8604, 0.8702, 0.2272]], "relaxed_in": "r²SCAN", "starting_structure": "a calculated one from the Materials Project"}, "ground_state": {"method": "r²SCAN", "program": "dft", "energy_above_hull_meV_per_atom": 13, "magnetic_order": "none"}, "notes_on_the_results": {"notes": ["ε∞ is 10.09 and ε₀ is 12.7, and 1/ε∞ − 1/ε₀, as a mean over directions, is 0.0202. The longitudinal polar modes that screen most lie between 25 and 42 meV.", "Electrons, at Γ: the conductivity mass is 0.11, and α uses ⟨√m⟩² = 0.098. Summed over the polar modes, α is 0.13, and with a mean phonon of 34 meV the length √(ħ/2mω) is 34.0 Å. The polaron is bound by 4.3 meV, and its mass is 0.11.", "Holes, at Γ: the conductivity mass is 0.55, and α uses ⟨√m⟩² = 0.60. Summed over the polar modes, α is 0.32, and with a mean phonon of 34 meV the length √(ħ/2mω) is 13.7 Å. The polaron is bound by 10.8 meV, and its mass is 0.59. With the band's anisotropy, the coupling adds to the polaron's mass, to first order, as α = 0.43 would in a round band. By direction and band, the masses run from about 0.11 to 2.1 or more, so one mass stands for them only roughly.", "Each band within 0.12 eV of an edge is calculated out to 0.4 Å⁻¹ from it, and interpolated smoothly between the calculated directions. The conductivity mass is from the carriers' mean squared speed in those bands, by Boltzmann's weights. Their kT is set to two fifths of the phonons' energy, so that a parabolic band's current would be carried at that energy.", "For the coupling and the range of masses, a band is taken as a parabola in each direction, which understates α and the polaron's mass where it flattens further out. Where it doesn't reach the phonons' energy, the parabola is fitted where it comes nearest to that, and is rough. In the coupling, a split-off band counts by its Boltzmann factor at 300 K, or is left out if it's over 0.04 eV away and flat in some direction. A polaron's mass is the conductivity mass times the factor that Feynman's whole solution gives for the ellipsoid that best fits its band.", "With so narrow a calculated gap, ε∞ and a light band's mass can be far off, and the polarons' values with them."]}, "run_times": {"this_property": ["r²SCAN DFPT Γ-point phonons, permittivity and Born charges with their ground state (8 atoms, 294 k-points, further k-points of its own for the field's response): 4.9 min on 16 vCPUs (AMD EPYC).", "r²SCAN single point with band energies (8 atoms, 150 k-points, bands at 189 k-points): 16 s on 16 vCPUs (AMD EPYC).", "Together these used 83 vCPU-minutes."]}}